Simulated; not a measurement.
{"formula": "UNiSb2", "space_group": "P4/nmm", "property": "optical response and colour of a metal", "method": {"name": "r²SCAN", "program": "dft", "known_error": "In our tests on 21 metals, its reflectance near 633 nm missed the measured one by 4 percentage points in the median, but by 19 to 28 in copper, TiN and AuAl₂, and in an earlier test by 38 in VN."}, "notes": ["The spectrum is that of independent particles, without local fields or spin–orbit coupling. The free electrons' damping isn't calculated, but taken as 0.1 eV. The transitions between bands are smeared by 0.1 eV, and their lifetimes, which would smooth peaks and dips, are left out.", "A reflectance is a flat surface's at normal incidence, and the colour is that of its mirror reflection in daylight. They and ε are means over polarisations. The film is free-standing and has that mean ε, and the sunlight is AM1.5G. The sphere is far smaller than the wavelength, and a value for a range is a mean over photon energy. The dip is the lowest clear local minimum from 390 to 750 nm, and its place is only rough.", "These are the figures of the magnetic order that is given, and can change much with that order. The plasma energy and colour can be far off if the moments are false. Correlation, which makes the electrons of a narrow f band heavier, is left out, so the real plasma energies are probably lower. r²SCAN misplaces the f levels of uranium, so the transitions from or to them are unreliable.", "The lowest plasmon is taken as the first energy at which ε₁ rises through zero with an ε₂ under 2, or under 5 if that zero is sharp. The strongest peak of energy loss can lie far higher. Over 8 eV ε₁ often grazes zero, so the plasmon can be many eV wide, and another zero could have counted. Its energy hasn't been tested against measurement.", "The remaining notes are on the crystal's structure and ground state.", "A partly filled 5f shell has several states in r²SCAN, and a calculation can end in one that is up to 0.1 eV per atom above the lowest, with another gap and another ranking of the magnetic orders. In our tests, r²SCAN's volumes for metals with moments on uranium ran from 4% too small to 7% too large.", "DFT can miss strong correlation in the 5f bands of uranium, so the real states at the Fermi level may be quite different.", "r²SCAN can give a metal moments that are too large, or that the real one lacks, and can choose the wrong order."], "caution": "The crystal's structure or ground state is in some doubt; see the notes after the results.", "structure": {"origin_choice": 2, "cell": {"a": 4.384, "c": 9.305}, "sites": [["U", "2c", 0.25, 0.25, 0.2348], ["Ni", "2a", 0.75, 0.25, 0], ["Sb", "2b", 0.75, 0.25, 0.5], ["Sb", "2c", 0.25, 0.25, 0.8556]], "relaxed_in": "r²SCAN", "starting_structure": "a calculated one from the Materials Project"}, "values": {"unscreened_plasma_energy_of_free_electrons_eV": 2.93, "least_unscreened_plasma_energy_over_polarisations_eV": 1.58, "polarisation_of_plasmon_and_onset": "across c", "lowest_plasmon_eV": 15.84, "interband_onset_eV": null, "reflectance_percent": {"450 nm": 47, "550 nm": 45, "633 nm": 54, "650 nm": 55}, "permittivity_at_633_nm": {"ε1": -2.7, "ε2": 15}, "dip_in_reflectance": {"wavelength_nm": 530, "reflectance_percent": 44}, "interband_ε2": {"0.5 eV": 61, "0.75 eV": 45, "1 eV": 45, "1.25 eV": 33, "1.5 eV": 24, "2 eV": 14, "3 eV": 13, "5 eV": 9.7}, "plasmonic_quality_−ε1/ε2_at_633_nm": 0.18, "colour_CIELAB": {"L*": 74, "a*": 6, "b*": 0, "C*": 6}, "sunlight_absorbed_by_an_opaque_piece_percent": 44, "daylight_through_a_10_nm_film_percent": 33, "width_of_hyperbolic_range_eV": 0.0, "absorption_of_a_small_sphere_in_water_um2_per_um3": {"400 to 700 nm": 16, "700 to 1350 nm": 4.9}, "mean_interband_ε2_from_800_to_2500_nm": 40}, "ground_state": {"method": "r²SCAN", "program": "dft", "energy_above_hull_meV_per_atom": 30, "magnetic_order": "antiferromagnetic"}, "notes_on_the_results": {"notes": ["The free electrons' plasma energy is 2.93 eV (3.4 across c and 1.6 along c). The plasmon is given for light polarised across c, where the crystal conducts best. That polarisation's ε₁ first rises through zero at 2.31 eV, but with an ε₂ of 13 that is too damped to count as a plasmon. The lowest zero that is sharp, or has little loss, is the plasmon at 15.84 eV.", "For light polarised across c, the ε₂ of the transitions between bands is already over 1 at 0.3 eV, the lowest energy that is looked at, so no onset is given. A clear window, in which it stays under 1 just above the plasmon, is looked for only where the plasmon lies under 5 eV.", "At 633 nm, by axis, ε is −7.1 + 16i across c and 6.1 + 13i along c. Depending on the polarisation, it reflects 60% across c and 41% along c, a contrast of 20 points by the unrounded values.", "The absorption of a small sphere of it in water has no strong, clear peak between 0.5 and 5 eV, but rises to 50 μm² per μm³ by 5 eV. The sphere's plasmon needs ε₁ near −3.5 and a small ε₂.", "From 0.3 eV, the lowest energy that is looked at, to 2.30 eV, ε₁ is negative for one polarisation and positive for another, and that is the widest of several such stretches. But to count as hyperbolic it has to be larger in size than ε₂ in both, and no such range is 0.05 eV wide. Within that stretch it comes nearest at 1.93 eV, where ε is −7.5 + 17i across c and 5.8 + 13i along c.", "The remaining notes are on the crystal's structure and ground state.", "The ground state's moments on uranium are the spins alone, without the orbital moments that spin–orbit coupling brings. The real moments on uranium, and their order, may be quite different, and in many such metals they vanish."]}, "run_times": {"this_property": ["r²SCAN single point with independent-particle optics (8 atoms, 486 k-points, 85 empty bands, spin-polarised): 42 min on 4 vCPUs (AMD EPYC)."]}}